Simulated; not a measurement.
{"formula": "Sc2Se3", "space_group": "P-1", "property": "orbital make-up of the electronic states", "method": {"name": "r²SCAN, with Löwdin's projections of the states", "program": "our DFT code", "known_error": "In our tests on 61 crystals, our DFT code and VASP agreed within 0.05 eV on a centre and 1 point on a share nine times in ten, but another choice of orbitals often changes a share by 10 to 60% of itself, and typically moves a centre by 0.1 eV, or by 0.3 for an early metal's d and 0.7 for a metal's p."}, "notes": ["Our DFT code projects the states on free atoms' orbitals, made orthogonal by Löwdin's method, and our own script averages over energy, so counts and shares are approximate.", "A shell's centre is the mean energy of the middle 80% of its filled states, over all its element's atoms, and its marks are the means around their 10% and 90% points. Its count includes its share of the bonds, so a formally empty shell has one too.", "Energies are from the valence-band top, and states are counted down to −17 eV. A shell may have gaps between its marks, so its centre is a mean and needn't be a level. Weight in a distant band can pull a mark far out, and the centre too.", "The shares of the highest filled and the lowest empty state are means over any states that are degenerate with them. Those within 0.3 eV can differ, since a flatter band nearby can outweigh that state.", "The rest of the states lies in shells that aren't named, such as most elements' outer s, or in no orbital, as between the atoms. Most metals' empty p shells aren't projected on, so their neighbours' counts and shares take in part of that weight.", "The d shell of Sc is wide enough to take in part of the neighbours' states, so its weight in the filled states can be too high.", "These states are calculated without spin–orbit coupling, which would split Se 4p.", "The remaining notes are on the crystal's structure and ground state.", "The gap in r²SCAN is typically 20 to 30% too narrow, by our tests."], "caution": "The crystal's structure or ground state is in some doubt; see the notes after the results.", "structure": {"cell": {"a": 6.676, "b": 6.679, "c": 12.823, "alpha": 94.93, "beta": 94.99, "gamma": 120.01}, "sites": [["Sc", "1a", 0, 0, 0], ["Sc", "1h", 0.5, 0.5, 0.5], ["Sc", "2i", 0.0821, 0.7482, 0.2461], ["Sc", "2i", 0.172, 0.8389, 0.5165], ["Sc", "2i", 0.3324, 0.6661, 0], ["Se", "2i", 0.0407, 0.3794, 0.1235], ["Se", "2i", 0.1358, 0.1169, 0.3785], ["Se", "2i", 0.198, 0.5216, 0.6213], ["Se", "2i", 0.2875, 0.2924, 0.8784], ["Se", "2i", 0.3688, 0.0352, 0.1216], ["Se", "2i", 0.441, 0.7837, 0.3787]], "relaxed_in": "r²SCAN", "starting_structure": "a guess, made by putting other elements into another crystal's structure, and relaxing or resizing it with learned potentials"}, "values": {"filled_shells": {"Sc 3d": {"electrons_per_atom": 1.6, "centre_eV": null, "lower_mark_eV": null, "upper_mark_eV": -1.3}, "Se 4p": {"electrons_per_atom": 4.7, "centre_eV": -2.36, "lower_mark_eV": -3.9, "upper_mark_eV": -1.0}}, "shares_within_0.3_eV_of_the_valence_band_top_percent": {"Se 4p": 92, "Sc 3d": 6, "the rest": 2}, "shares_within_0.3_eV_of_the_conduction_band_bottom_percent": {"Sc 3d": 88, "Se 4p": 7, "the rest": 5}, "shares_of_the_highest_filled_state_percent": {"Se 4p": 98, "Sc 3d": 1, "the rest": 1}, "shares_of_the_lowest_empty_state_percent": {"Sc 3d": 87, "Se 4p": 7, "the rest": 6}}, "ground_state": {"method": "r²SCAN", "program": "our DFT code", "energy_above_hull_meV_per_atom": 9, "magnetic_order": "none"}, "notes_on_the_results": {"notes": ["Part of Sc 3d lies far down, among the s bands, which pull its lower mark down to −8.4 eV, and can pull its centre too, which comes out at −2.57 eV, so neither is given as a value.", "The remaining notes are on the crystal's structure and ground state.", "The crystal lies 9 meV per atom above another structure of this formula, one from the Materials Project in space group Fddd."]}, "run_times": {"this_property": ["Our DFT code, r²SCAN single point with density of states (20 atoms, 75 k-points, 500-point k-mesh for the density of states): 2.4 min on 16 vCPUs (AMD EPYC)."]}}